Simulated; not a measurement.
{"formula": "Zn4Mn5Te3O18", "space_group": "C2/c", "property": "magnetic ground state among collinear orders", "method": {"name": "r²SCAN+U (U = 1.7 eV on Mn)", "program": "dft", "known_error": "On oxides and halides with a U in our tests, it told rightly whether a magnet has a net moment or is an antiferromagnet in 158 of 184, missed measured ordered moments by 0.3 μB on average, and gave an order to 10 of 11 that really have none. Its competing phases and elements may have used any of our builds. Put on one zero, their energies agreed within 0.13 meV per atom in nine of ten, but about one magnetic run in fifty ended in another state."}, "notes": ["The moments are spins alone, and a site's is that within a sphere whose radius is about 0.4 of its atom's shortest bond.", "A label such as Mn1 counts that element's sites, in the structure's order.", "The values with spin–orbit coupling rest on a further run, with no atom moved and the spins started along c. All the others leave it out.", "In our tests on oxides of divalent Mn or Ni, the gap in r²SCAN with a U was mostly too narrow, by up to 1.8 eV."], "caution": "Some of these results are doubtful; see the notes after them.", "values": {"magnetic_order": "antiferromagnetic", "kind_of_order_is_decided_in_this_method": true, "net_moment_μB_per_formula_unit": 0.0, "site_moments_μB": {"Mn1": [4.11, -4.11], "Mn2": [4.09, -4.09], "Mn3": [4.1, -4.1], "O9": [0.03, -0.03]}, "with_spin_orbit": {"sizes_of_spin_moments_μB": {"Mn": 4.1}}, "without_it_on_the_same_k_points": {"sizes_of_spin_moments_μB": {"Mn": 4.1}}, "list_of_orders": [{"order": "the ground state's order (spins opposed in all of the Mn3–Mn3 pairs at 3.09 Å, all of the Mn1–Mn3 pairs at 3.27 Å, all of the Mn2–Mn3 pairs at 3.43 Å and all of the Mn2–Mn2 pairs at 5.81 Å)", "energy_meV_per_magnetic_atom": -14.2}, {"order": "spins opposed in all of the Mn3–Mn3 pairs at 3.09 Å, all of the Mn1–Mn3 pairs at 3.27 Å, 3/4 of the Mn2–Mn3 pairs at 3.43 Å and half of the Mn2–Mn2 pairs at 5.81 Å", "energy_meV_per_magnetic_atom": -13.0}, {"order": "spins opposed in all of the Mn3–Mn3 pairs at 3.09 Å, all of the Mn1–Mn3 pairs at 3.27 Å, half of the Mn2–Mn3 pairs at 3.43 Å and all of the Mn2–Mn2 pairs at 5.81 Å", "energy_meV_per_magnetic_atom": -12.5}, {"order": "parallel spins", "energy_meV_per_magnetic_atom": 0}]}, "structure": {"cell": {"a": 15.109, "b": 8.926, "c": 10.547, "beta": 92.43}, "sites": [["Zn", "8f", 0.0271, 0.3513, 0.054], ["Zn", "8f", 0.2037, 0.1445, 0.9257], ["Mn", "4e", 0, 0.8006, 0.25], ["Mn", "8f", 0.1408, 0.1365, 0.253], ["Mn", "8f", 0.1592, 0.2738, 0.5562], ["Te", "4a", 0, 0, 0], ["Te", "8f", 0.1634, 0.4981, 0.3052], ["O", "8f", 0.0715, 0.0294, 0.6519], ["O", "8f", 0.0755, 0.1629, 0.9444], ["O", "8f", 0.0668, 0.159, 0.4242], ["O", "8f", 0.0792, 0.4898, 0.4403], ["O", "8f", 0.1019, 0.3479, 0.2052], ["O", "8f", 0.1016, 0.3455, 0.7172], ["O", "8f", 0.2247, 0.3371, 0.3902], ["O", "8f", 0.2402, 0.3548, 0.8968], ["O", "8f", 0.2517, 0.4869, 0.6745]], "relaxed_in": "r²SCAN+U (U = 1.7 eV on Mn)", "starting_structure": "a calculated one from the Materials Project"}, "ground_state": {"method": "r²SCAN+U", "program": "dft", "energy_above_hull_meV_per_atom": 24}, "notes_on_the_results": {"notes": ["By their coarse meshes of k-points, the list's energies can be several meV off.", "Spins are opposed in all of the Mn3–Mn3 pairs at 3.07 Å and in all of the Mn1–Mn3 pairs at 3.29 Å.", "This is the lowest state found from 81 collinear starts. The list's distances and energies, per Mn, are from rougher runs with fewer k-points, on the structure relaxed from parallel spins. With the two compared states relaxed and with the full k-points, this state lies 14.7 meV per Mn below parallel spins. The list leaves out further states, from −12.0 up."]}}